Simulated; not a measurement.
{"formula": "Sr6SeS5", "space_group": "C2/m", "property": "point defect", "of": {"defect": "interstitial Sr"}, "method": {"name": "HSE06 supercell at one k-point, with the atoms held where r²SCAN+rVV10 left them after a search in PBEsol, and corrected for its size", "program": "VASP 6.6.1, with our DFT code for the band gap and the permittivities, and pydefect 0.10.1 for the correction"}, "notes": ["Charges from +2 to 0 were calculated, in a supercell of 48 atoms whose images lie 11.3 Å apart. There, at one mean-value k-point, away from Γ, VASP relaxed six defect structures with PBEsol, and then, with r²SCAN+rVV10, the best at each charge that the defect held. A relaxation stops, often at its first step in the second functional, once it is predicted to gain under 4 meV more in the first or 8 meV in the second, and that gain is counted. One that runs out of steps may have up to 50 meV left. The size correction (after Kumagai and Oba) uses a static permittivity of 10.3.", "Only its likeliest places were calculated, so a lower one may have been missed. Only the nearest neighbours are listed, so longer bonds may be left out.", "The remaining notes are on the crystal's structure and ground state.", "The gap in r²SCAN+rVV10 is typically 20 to 30% too narrow, by our tests."], "caution": "Some of these results are doubtful; see the notes after them.", "values": {"host_band_gap_eV": 3.35, "stable_charges": [2, 1, 0], "further_charges_may_be_stable": true, "transition_levels": [{"charges": "+2/+1", "above_valence_band_eV": null, "below_conduction_band_eV": null}, {"charges": "+1/0", "above_valence_band_eV": null, "below_conduction_band_eV": null}]}, "structure": {"cell": {"a": 7.416, "b": 12.844, "c": 7.414, "beta": 109.48}, "sites": [["Sr", "4i", 0.2543, 0, 0.7466], ["Sr", "8j", 0.2464, 0.3306, 0.7477], ["Se", "2a", 0, 0, 0], ["S", "2d", 0, 0.5, 0.5], ["S", "4g", 0, 0.3333, 0], ["S", "4h", 0, 0.1659, 0.5]], "relaxed_in": "r²SCAN+rVV10", "starting_structure": "a calculated one from the Alexandria database"}, "ground_state": {"method": "r²SCAN+rVV10", "program": "our DFT code", "energy_above_hull_meV_per_atom": 4, "magnetic_order": "none"}, "notes_on_the_results": {"notes": ["VASP then ran HSE06 on three of the defect's structures and on the perfect cell, with the atoms held. Those are the states that were stable in r²SCAN or might become so, and the hybrid hasn't tested any other charge. The valence-band top is the perfect cell's highest level, moved by r²SCAN's step from its k-point to the true top, and the gap of 3.4 eV is HSE06's by our DFT code.", "A carrier is widely spread in the hybrid. In so small a cell its exchange with itself and the size correction then make its level too deep, so that isn't settled.", "As the Fermi level rises through the gap, the defect's charge goes from +2 to +1, then 0. (+2/+1) isn't settled, and came out 2.98 eV above the valence-band top and 0.38 eV below the conduction-band bottom. (+1/0) isn't settled, and came out 3.27 eV above the valence-band top and 0.08 eV below the conduction-band bottom. No negative state was found to be stable in the gap.", "Counting from the valence-band top, the study from r²SCAN+rVV10's energies, in the same gap, has (+2/+1) at 3.08 eV; (+1/0) not settled.", "At a charge of +2, it has 3 S at 2.68 Å, 1 Se at 2.78 Å and 4 Sr at 3.03 to 3.11 Å. At a charge of +1, with one unpaired electron, it has 3 S at 2.69 Å, 1 Se at 2.79 Å and 4 Sr at 3.01 to 3.09 Å. At a charge of 0, it has 3 S at 2.70 Å, 1 Se at 2.80 Å and 4 Sr at 2.98 to 3.08 Å.", "At a charge of +1 and 0 a carrier has a wide orbital, which in so small a cell gains up to 0.10 eV too much by exchange with itself, so it may be bound that much less.", "No run was made at a negative charge, since the search stops where PBEsol shows no level of the defect's own for more electrons, so such a state isn't ruled out.", "HSE06 often makes so wide a gap too narrow, by a few tenths of an eV or, in the widest, by over 2 eV, so levels may lie further from one edge or both than is given, and one just inside the true gap may be missed."], "on_the_method": {"known_error": "This sort of defect wasn't checked systematically, but donors' levels deeper than 0.1 eV were 0.3 eV from measured ones on average, and anion vacancies' 0.5 eV."}}, "run_times": {"this_property": ["Our DFT code, r²SCAN single point, 2 runs (12 atoms): 9 s (3×3×3 k-mesh) and 21 s (5×5×5 k-mesh) on 4 vCPUs (AMD EPYC).", "Our DFT code, r²SCAN single point with band energies (12 atoms, 3×3×3 k-mesh, bands at 77 k-points): 9 s on 16 vCPUs (AMD EPYC).", "Our DFT code, r²SCAN single point with band energies, 2 runs (12 atoms, 3×3×3 k-mesh): 11 s (bands at 17 k-points) and 13 s (bands at 18 k-points) on 4 vCPUs (AMD EPYC).", "Our DFT code, HSE06 single point with band energies, 2 runs (12 atoms, 3×3×3 k-mesh): 45 s (bands at 3 k-points) and 54 s (bands at 1 k-point) on 16 vCPUs (AMD EPYC).", "Our DFT code, r²SCAN single point with band energies (12 atoms, 4×4×4 k-mesh, bands at 4 k-points): 11 s on 4 vCPUs (AMD EPYC).", "Our DFT code, r²SCAN DFPT Γ-point phonons, permittivity and Born charges with their ground state (12 atoms, 3×3×3 k-mesh, further k-points of its own for the field's response): 36 s on 16 vCPUs (AMD EPYC).", "pydefect, finite-size charge corrections, 8 runs: 2 to 3 s each on 4 vCPUs, summing to 18 s.", "Its runs, timed or not, include those on the perfect crystal, and the semilocal search for the defect's structures."]}}